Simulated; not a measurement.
{"material": "amorphous Zn₆₄Sn₂₉Ga₇ oxide", "family": "amorphous oxide semiconductors", "design": {"base": "Zn", "second": "Sn", "second_percent": 29, "third": "Ga", "third_percent": 7, "fourth": null, "fourth_percent": 0}, "nominal_atomic_percent": {"Ga": 3.01, "O": 56.99, "Sn": 12.47, "Zn": 27.53}, "method": "The learned potential PET-MAD-S 1.6 cooled 6 melts of about 100 atoms (starting temperature 3200 to 3700 K) at 69 to 82 K/ps, with its pressure corrected to DFT's, to 45% of their starting temperature, and then to 300 K in a few ps. r²SCAN+rVV10 then relaxed each glass's atoms and volume at 0 K. Springs kept the hot anions from pairing. So fast a quench leaves more disorder than a real glass has, and the composition may really crystallise or unmix. VASP then calculated the cells in r²SCAN+rVV10 at one k-point, without spin. A cell counts as relaxed if no force is over 0.15 eV/Å. A learned potential proposes how the ions follow a strain or a field, and directions in which it slides are pinned. That can leave one cell's modulus a fifth too high. The moduli are Voigt's averages, an upper bound. Neighbours are counted within 1.32 times the cation's usual distance to its three nearest anions, and their means are over the cations. The mean bond length averages each kind of bond's median. The formation energy is from the elements' crystals and molecules, whose runs had their own cutoff and k-meshes, with no correction. The electrons' responses are plain r²SCAN's. ε∞ is from our DFT code, by perturbation theory on a 3×3×3 mesh, with the cells as VASP had relaxed them. The ions' part of κ is VASP's, with Born charges from a finite field at one k-point. The spectrum is VASP's, of independent electrons on a 3×3×3 mesh, with the empty bands raised by HSE06's shift. Tauc's line is fitted where α is 30,000 to 200,000 per cm, and no gap is given where it ends well below the cells' lowest transitions. The index is at 633 nm, from our DFT code's ε∞, with that spectrum's dispersion.", "check_against_measurements": {"summary": "Against measurements on dense films and bulk glasses of oxides and oxynitrides, this method's mean error, and its root-mean-square error in a change, were: density 1% low and 5% (45 cases); Young's modulus 18% low and 21% (29 cases); index 1% high and 3% (34 cases); dielectric constant κ 3% low and 37% (76 cases); Tauc gap 13% low and 23% (31 cases, and 1 with no value). Over amorphous materials of all sorts, they were 1% high and 2% for 50 bond lengths, and 1% high and 13% for 53 coordination numbers. No formation energy or thermal conductivity was compared. Those cases had ε∞ from VASP's finite field at one k-point, so the index and κ with our DFT code's ε∞ haven't been compared with measurements.", "properties": {"density": {"bar": "met", "least_change_taken_as_resolved": "12%"}, "Young's modulus": {"bar": "missed, with an error in a change of 21% (23% among films), against a bar of 11% and 64% for predicting no change", "least_change_taken_as_resolved": "26%"}, "refractive index": {"bar": "missed, with an error in a change of 4.1% among films, against a bar of 3.5% and 19% for predicting no change", "least_change_taken_as_resolved": "7%"}, "dielectric constant κ": {"bar": "missed, with an error in a change of 37% (45% among films), against a bar of 15% and 90% for predicting no change", "least_change_taken_as_resolved": "57%"}, "mean bond length": {"bar": "missed, with an error in a change of 2.7% among films, against a bar of 2% and 22% for predicting no change", "least_change_taken_as_resolved": "4%"}, "mean coordination number": {"bar": "missed, with an error in a change of 13% (15% among films), against a bar of 10% and 69% for predicting no change", "least_change_taken_as_resolved": "17%"}}}, "density_g_per_cm3": {"mean": 5.977, "standard_error": 0.054, "cells": 6}, "youngs_modulus_gpa": {"mean": 103.514, "standard_error": 6.225, "cells": 6}, "refractive_index": {"mean": 2.122, "standard_error": 0.006, "cells": 4}, "static_dielectric_constant": {"mean": 14.809, "standard_error": 0.314, "cells": 4}, "mean_coordination": {"mean": 4.784, "standard_error": 0.038, "cells": 6}, "mean_bond_length_angstrom": {"mean": 2.01, "standard_error": 0.003, "cells": 6}, "formation_energy_ev_per_atom": {"mean": -1.67, "standard_error": 0.01, "cells": 6}, "reuss_lower_bound_on_youngs_modulus_gpa": 93.749, "neighbours": {"Ga": {"O": {"number": 4.611, "median_distance_angstrom": 1.898}}, "O": {"Ga": {"number": 0.242, "median_distance_angstrom": 1.898}, "Sn": {"number": 1.236, "median_distance_angstrom": 2.057}, "Zn": {"number": 2.134, "median_distance_angstrom": 1.996}}, "Sn": {"O": {"number": 5.653, "median_distance_angstrom": 2.057}}, "Zn": {"O": {"number": 4.41, "median_distance_angstrom": 1.996}}}, "notes_on_the_results": {"remarks": ["HSE06's highest filled and lowest empty levels at Γ, which may be a defect's, lie 2.47, 2.08, 2.20, 2.12 eV apart in the cells. It puts the six levels on each side of the gap 1.21 eV further apart, on average, than r²SCAN does.", "No Tauc gap is given, since the fitted line ends below the cells' lowest transitions.", "The cells' own indices are 2.109, 2.119, 2.135, 2.126, and those cells' mean density is 6.028 g/cm³."]}, "run_times": ["r²SCAN response to a field in our DFT code, 4 runs (100 to 102 atoms): 27 to 34 s each on one H100."]}